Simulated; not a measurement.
{"formula": "Na3Ca3GaSb4", "space_group": "P6_3mc", "property": "electric field gradients and quadrupole couplings", "method": {"name": "r²SCAN+rVV10", "program": "dft", "known_error": "In our tests on 74 crystals, 83 quadrupole couplings of various elements lay typically 10% from the measured ones, and within 25% four times in five, though small ones can be far off."}, "notes": ["The gradients are for atoms at rest. Vzz is the tensor's principal value of largest size. A coupling is the size of eQVzz/h, for the isotope's tabulated quadrupole moment Q (Stone, IAEA, INDC(NDS)-0833, 2021). A site's number counts its element's sites in the structure's order.", "Spin–orbit coupling is left out, which can move the gradients at and beside Sb. In our tests it moved some heavy elements' by next to nothing, and Bi's in Bi₂Se₃ by over half.", "The remaining notes are on the crystal's structure and ground state.", "The ground state's two gaps alone don't show whether spin–orbit coupling has inverted the bands.", "With spin–orbit coupling a gap in r²SCAN+rVV10 is usually too narrow, unless the bands are inverted, so it needn't be nearer the real one than the gap without."], "caution": "The crystal's structure or ground state is in some doubt; see the notes after the results.", "structure": {"cell": {"a": 9.97, "c": 7.555}, "sites": [["Na", "6c", 0.1419, 0.8581, 0], ["Ca", "6c", 0.4814, 0.5186, 0.3174], ["Ga", "2b", "1/3", "2/3", 0.6958], ["Sb", "2b", "1/3", "2/3", 0.0555], ["Sb", "6c", 0.1878, 0.8122, 0.586]], "relaxed_in": "r²SCAN+rVV10", "starting_structure": "a guess, made by putting other elements into another crystal's structure, and relaxing or resizing it with learned potentials"}, "values": {"sites": {"Na": {"Vzz_1e21_V_per_m2": -1.01, "asymmetry": 0.69, "isotope": "23Na", "quadrupole_coupling_size_MHz": 2.55, "highest_NQR_line_MHz": 1.37}, "Ca": {"Vzz_1e21_V_per_m2": 0.78, "asymmetry": 0.55, "isotope": "43Ca", "quadrupole_coupling_size_MHz": 0.771, "highest_NQR_line_MHz": 0.16}, "Ga": {"Vzz_1e21_V_per_m2": 2.63, "asymmetry": 0.0, "isotope": "69Ga", "quadrupole_coupling_size_MHz": 10.9, "highest_NQR_line_MHz": 5.44}, "Sb1": {"Vzz_1e21_V_per_m2": 12.2, "asymmetry": 0.0, "Vzz_axis": "along c (towards a neighbouring Ga)", "isotope": "121Sb", "quadrupole_coupling_size_MHz": 160, "highest_NQR_line_MHz": 47.9}, "Sb2": {"Vzz_1e21_V_per_m2": 18.6, "asymmetry": 0.24, "Vzz_axis": "towards a neighbouring Ga", "isotope": "121Sb", "quadrupole_coupling_size_MHz": 245, "highest_NQR_line_MHz": 72.6}}}, "ground_state": {"method": "r²SCAN+rVV10", "program": "dft", "energy_above_hull_meV_per_atom": 0, "magnetic_order": "none"}, "notes_on_the_results": {"notes": ["By Löwdin's projections, Sb1's p orbital along the axis of Vzz holds 1.21 electrons, and the two across it 1.49 each on average; Sb2's p orbital along the axis of Vzz holds 1.21 electrons, and the two across it 1.52 each on average. These counts move charge from anions to cations, so they compare only between sites with like neighbours, and to about 0.03 electron. In our tests such counts followed large changes of a gradient, but not always those of about 10%.", "The remaining notes are on the crystal's structure and ground state.", "In r²SCAN+rVV10, a gap as narrow as this crystal's is often half the real one, or less."]}, "run_times": {"this_property": ["r²SCAN+rVV10 single point with electric field gradients (22 atoms, 80 k-points): 36 s on 16 vCPUs (Intel Xeon).", "r²SCAN+rVV10 single point (22 atoms, 80 k-points): 33 s on 16 vCPUs (Intel Xeon).", "Together these used 18 vCPU-minutes."]}}